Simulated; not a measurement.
{"formula": "KMgAlF6", "space_group": "Imma", "property": "effective masses", "method": {"name": "r²SCAN without spin–orbit coupling or phonons, as the bare bands' conductivity masses, averaged over each edge's carriers at 300 K", "program": "The DFT code and BoltzTraP2 26.3.1", "known_error": "We have no test on bands as narrow as its holes', whose masses depend strongly on the functional, and whose real carriers often hop as small polarons, while in our tests the electrons' masses of 12 semiconductors were 8% off HSE06's."}, "notes": ["A carrier's mass is the harmonic mean over directions.", "The distance to the next band is the least at one k-point, among the states within 0.1 eV of the edge.", "Coordinates of k are in the reciprocal axes of the conventional cell.", "The remaining notes are on the crystal's structure and ground state.", "The gap of a halide in r²SCAN is typically 25 to 35% too narrow, by our tests."], "caution": "The crystal's structure or ground state is in some doubt; see the notes after the results.", "structure": {"cell": {"a": 6.983, "b": 7.051, "c": 9.922}, "sites": [["K", "4e", 0, 0.25, 0.6398], ["Mg", "4a", 0, 0, 0], ["Al", "4c", 0.25, 0.25, 0.25], ["F", "4e", 0, 0.25, 0.3011], ["F", "4e", 0, 0.25, 0.9161], ["F", "16j", 0.2072, 0.069, 0.1275]], "relaxed_in": "r²SCAN", "starting_structure": "a calculated one from the Alexandria database"}, "values": {"electron_mass_mₑ": 0.59, "electron_masses_by_direction_mₑ": {"along a": 0.58, "along c": 0.59, "along b": 0.59}, "electron_density_of_states_mass_mₑ": 0.58, "effective_density_of_conduction_states_at_300_K_per_cm3": 1.1e+19, "conduction_bottom_at": "Γ", "distance_to_the_next_conduction_band_eV": 2.9, "hole_mass_mₑ": 6.9, "hole_masses_by_direction_mₑ": {"along b": 3.2, "along c": 12, "along a": 27}, "hole_density_of_states_mass_mₑ": 12, "effective_density_of_valence_states_at_300_K_per_cm3": 1.1e+21, "valence_top_at": "near k = (0, 0.6, 0)", "distance_to_the_next_valence_band_eV": 0.0}, "ground_state": {"method": "r²SCAN", "program": "dft", "energy_above_hull_meV_per_atom": 10, "magnetic_order": "none"}, "notes_on_the_results": {"notes": ["The remaining notes are on the crystal's structure and ground state.", "The crystal lies 10 meV per atom above another structure of this formula, one built by analogy with a form of KCuAlF₆, in space group Pnma."]}, "run_times": {"this_property": ["r²SCAN single point with band energies, 5 runs (18 atoms, 48 k-points): from 4 s (bands at 46 k-points) to 39 s (bands at 320 k-points) on 16 vCPUs, summing to 82 s.", "r²SCAN single point with band energies (18 atoms, 48 k-points, bands at 1 k-point): 15 s on 4 vCPUs (Intel Xeon).", "BoltzTraP2, band interpolation and Boltzmann transport (18 atoms, 7 bands, 540 irreducible k-points): 5 s on 4 vCPUs (Intel Xeon).", "Together these used 23 vCPU-minutes."]}}